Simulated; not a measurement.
{"formula": "GaS", "space_group": "P6_3/mmc", "property": "relaxed structure and ground state", "method": {"name": "vdW-DF3-opt2", "program": "VASP 6.6.1", "in_general": "The crystal is relaxed with density functional theory in VASP, a plane-wave PAW code, using vdW-DF3-opt2, a nonlocal van der Waals functional, with spin. DFT starts from a learned potential's guess (PET-MAD or PET-OMat) where that lies near the starting structure, and from the starting structure too where the guess goes far. A few collinear magnetic orders are tried wherever a moment survives, and the relaxation keeps the starting symmetry unless such an order lowers it. All this is at 0 K, for perfectly ordered crystals, without zero-point energy, spin–orbit coupling or a Hubbard U. VASP gives the energies, forces and stresses, and our own optimiser moves the atoms and the cell, with the stress corrected for the finite cutoff."}, "values": {"volume_Å3_per_atom": 21.76, "density_g_per_cm3": 3.88, "formation_energy_eV_per_atom": -0.679, "band_gap_eV": 1.47, "least_direct_gap_eV": 1.47, "magnetic_order": "none"}, "structure": {"cell": {"a": 3.604, "c": 15.479}, "sites": [["Ga", "4f", "1/3", "2/3", 0.1707], ["S", "4f", "1/3", "2/3", 0.6002]], "relaxed_in": "vdW-DF3-opt2", "starting_structure": "a measured one from the Crystallography Open Database", "before_relaxation": {"space_group": "P6_3/mmc", "cell": {"a": 3.585, "c": 15.5}, "sites": [["Ga", "4f", "1/3", "2/3", 0.17], ["S", "4f", "1/3", "2/3", 0.6]]}}, "measured": ["Measured at an unlisted temperature: a = 3.585 Å and c = 15.500 Å (Wyckoff, Crystal Structures, volume 1, 1963; COD 9008966). The relaxed volume is 0.9% larger. In the measured cell, the relaxed fractional coordinates put every atom within 0.02 Å of its measured place."], "notes_on_the_results": {"notes": ["Relaxed GaS: space group P6_3/mmc, 8 atoms in the primitive cell, 21.76 Å³ per atom, 3.88 g/cm³", "Neighbours: Ga has 3 S at 2.35 Å and 1 Ga at 2.45 Å [GaS₃, with angles of 100°]. S has 3 Ga at 2.35 Å.", "The strongest bonds, judged by their lengths, form layers, and the shortest contact between those is S–S at 3.74 Å.", "Formation energy: −0.679 eV per atom, from α-Ga (space group Cmce) and orthorhombic S₈ (space group Fddd).", "Magnetism: no moments survive from a start with parallel spins.", "Band gap (vdW-DF3-opt2): 1.47 eV, direct, at Γ."]}, "run_times": {"this_calculation": ["VASP, vdW-DF3-opt2 single point (8 atoms, 50 k-points, spin-polarised, light settings): 35 s on 16 vCPUs (Intel Xeon).", "The learned potential PET-OMat, finite-difference Hessian to precondition DFT's relaxation, 2 runs (8 atoms): 10 s each on 4 vCPUs (AMD EPYC).", "VASP, vdW-DF3-opt2 relaxation, 2 runs (8 atoms): 72 s (128 k-points, 3 steps) and 2.1 min (50 k-points, 5 steps) on 16 vCPUs (AMD EPYC).", "VASP, vdW-DF3-opt2 single point with band energies (8 atoms, 98 k-points, bands at 55 k-points): 66 s on 16 vCPUs (AMD EPYC).", "Together these used 82 vCPU-minutes."]}}